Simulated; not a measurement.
{"formula": "CsRb2Cu3As2", "space_group": "R-3m", "property": "effective masses", "method": {"name": "r²SCAN+rVV10 without spin–orbit coupling or phonons, as the bare bands' conductivity masses, averaged over each edge's carriers at 300 K", "program": "The DFT code and BoltzTraP2 26.3.1", "known_error": "In our tests against HSE06 with spin–orbit coupling, r²SCAN's mean masses were 8% off for the electrons of 12 semiconductors and 13% off for the holes of nine, which were mostly too light."}, "notes": ["A carrier's mass is the harmonic mean over directions.", "The distance to the next band is the least at one k-point, among the states within 0.1 eV of the edge.", "Coordinates of k are in the reciprocal axes of the conventional cell.", "The remaining notes are on the crystal's structure and ground state.", "The gap in r²SCAN+rVV10 is typically 20 to 30% too narrow, by our tests."], "structure": {"cell": {"a": 5.994, "c": 20.87}, "sites": [["Cs", "3a", 0, 0, 0], ["Rb", "6c", 0, 0, 0.4111], ["Cu", "9d", 0.5, 0, 0.5], ["As", "6c", 0, 0, 0.2413]], "relaxed_in": "r²SCAN+rVV10", "starting_structure": "a calculated one from the Open Quantum Materials Database"}, "values": {"electron_mass_mₑ": 0.41, "electron_masses_by_direction_mₑ": {"in the ab plane": 0.4, "along c": 0.43}, "electron_density_of_states_mass_mₑ": 1.0, "effective_density_of_conduction_states_at_300_K_per_cm3": 2.6e+19, "conduction_bottom_at": "zone-boundary point k = (0, 0.5, 1)", "distance_to_the_next_conduction_band_eV": 0.28, "hole_mass_mₑ": 1.2, "hole_masses_by_direction_mₑ": {"in the ab plane": 1.5, "along c": 0.82}, "hole_density_of_states_mass_mₑ": 3.5, "effective_density_of_valence_states_at_300_K_per_cm3": 1.6e+20, "valence_top_at": "zone-boundary point k = (0, 0.5, 1)", "distance_to_the_next_valence_band_eV": 0.0}, "ground_state": {"method": "r²SCAN+rVV10", "program": "dft", "energy_above_hull_meV_per_atom": 0, "magnetic_order": "none"}, "run_times": {"this_property": ["r²SCAN+rVV10 single point with band energies (8 atoms, 50 k-points, bands at 32 k-points): 18 s on 4 vCPUs (Intel Xeon).", "r²SCAN+rVV10 single point with band energies, 5 runs (8 atoms, 50 k-points): from 5 s (bands at 257 k-points) to 16 s (bands at 320 k-points) on 16 vCPUs, summing to 43 s.", "BoltzTraP2, band interpolation and Boltzmann transport (8 atoms, 6 bands, 582 irreducible k-points): 15 s on 4 vCPUs (Intel Xeon).", "Together these used 14 vCPU-minutes."]}}